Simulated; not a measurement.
{"material": "amorphous SiO₂/largely crystalline HfO₂ with an oxide layer of 50% Ac and 50% Ce, at 3.6×10¹⁴ cations/cm²", "family": "thinner and thicker dipole layers between amorphous silica and largely crystalline hafnia", "design": {"dopant": "Ce", "codopant": "Ac", "share": 50, "cations": 4}, "added_cations_1e14_per_cm2": {"Ac": 1.81, "Ce": 1.81}, "method": "Learned potentials made this structure. NEP89 quenched the two films, and PET-MAD relaxed them, and then, with every mass set to 25 u, melted the middle of the stack at 5000 K, held it at 3200 K for 4.5 ps, cooled it to 1400 K in 9 ps and then to 100 K, and relaxed it. r²SCAN at 500 eV (PAW, Γ point, dipole correction) then relaxed it for up to 12 steps, towards 0.12 eV/Å. Atoms tagged 0 stayed where the potentials put them, and those tagged 2 moved as one body. The undoped stacks' and crystalline oxides' values were calculated beforehand in the DFT code, with the same PAW files. A threshold shift is the vacuum step of a blank, which is the same stack with a layer of HfO₂, less this stack's. The blank's layer has as many cations as this one. What HSE06 adds to the blank is taken from a blank with eight. No cell was tested for whether bonds still join the silica to the hafnia.", "check_against_measurements": "At this dose the method failed its check. With La, Al and Y, mean shifts from the blank were 0.165 V off, where predicting no shift gives 0.166, though the three came out in the measured order. From the stack with no layer, which wasn't the check's zero, they were 0.05 V off. The measured values were interpolated or scaled from other doses, and the other elements and quantities are unchecked at this one. No measured shift was compared for Ac. No measured shift was compared for Ce.", "limits": "There is no silicon channel, gate metal or fixed charge, and the layer was put at the interface by hand. The potentials have no explicit long-range electrostatics. PET-MAD's energies favour large dipoles more than r²SCAN's do, so it probably exaggerates differences between layers. The slab's free faces can set its gap. The melt's height is fixed by an assumed volume for each oxide, which the added thickness mostly repeats.", "note": "This is one small glass. Its step scatters from glass to glass by 0.6 to 1.2 V, depending on the layer, so only the mean of many is a prediction. A state's shares are as the DFT code divides it among the atoms, and another division would give other shares.", "zero_of_the_shifts": "The blank only adds HfO₂ to HfO₂, which should shift nothing, yet its vacuum step lies 0.21 ± 0.05 V from that of the stack with no layer, for an unknown cause. So the zero of these shifts is unsure by about that much, and those from the blank were mostly more negative than the measured ones.", "threshold_shift_of_all_cells_V": {"mean": -0.385, "standard_error": 0.079, "cells": 124, "mean_from_the_stack_with_no_layer": -0.179}, "r2SCAN": {"vacuum_step_hafnia_less_silica_eV": -0.587, "slab_gap_eV": 1.771, "highest_filled_state_shares": {"O": 0.96, "Si": 0.0, "Hf": 0.04, "Ce": 0.0, "Ac": 0.0}, "lowest_empty_state_shares": {"O": 0.04, "Si": 0.0, "Hf": 0.0, "Ce": 0.95, "Ac": 0.0}, "threshold_shift_V": -1.292, "largest_force_left_eV_per_angstrom": 0.119, "dopants": {"Ac": {"effective_coordination_number": 6.82, "oxygen_bond_angstrom": 2.623, "share_of_its_oxygens_on_Si": 0.43, "share_of_its_oxygens_on_Hf": 0.71}, "Ce": {"effective_coordination_number": 5.2, "oxygen_bond_angstrom": 2.232, "share_of_its_oxygens_on_Si": 0.33, "share_of_its_oxygens_on_Hf": 0.75}}, "Si_O_Si_bridges": 43, "oxygens_on_one_Si": 10, "O_O_bonds": 0}, "structure_from_the_learned_potentials": {"cell_angstrom": [10.5, 10.5, 28.0], "elements": "O Si Si O O Si Si O O Si O O O O O O Si Si O O O O O Si O O O O O Si O O Si Si Si O O O O O Si O Si O O Si O Si O O O O O O Si Si Si O Si O Si O O O O O Si Si Si O O O O O Hf O O O O O Hf O Hf O Hf O O O O Hf O O O O O Hf O Hf Hf O Hf O O Hf Hf O O O O Hf O O Hf O O Hf Hf O Hf Hf O Hf Hf O O O Hf O O O O Hf O Hf O O Hf Hf O O O O O O O O Ce O O Ac O Ac Ce O O", "tags": "10001001011011011111001100001111101001110010110010011001110010110010011122221221212122121122222112222121121211221221121211111121211221122211111111111111111", "positions_angstrom": [[1.4, 6.247, 10.425], [0.858, 0.258, 6.491], [0.683, 7.931, 6.143], [0.767, 7.976, 7.774], [7.733, 2.78, 13.205], [5.648, 7.048, 6.398], [1.409, 3.101, 6.556], [1.837, 9.011, 16.665], [6.904, 7.275, 5.346], [0.987, 2.279, 12.308], [10.26, 9.262, 14.563], [8.52, 2.298, 8.019], [5.132, 0.734, 11.529], [5.287, 0.387, 14.299], [2.857, 6.079, 7.863], [0.315, 0.838, 12.724], [3.22, 8.274, 16.202], [4.868, 0.846, 9.973], [3.106, 4.142, 15.456], [2.014, 9.008, 10.006], [10.346, 3.455, 6.298], [1.143, 9.414, 5.609], [2.156, 2.688, 13.361], [8.454, 7.962, 9.442], [4.306, 6.373, 5.742], [8.108, 4.556, 6.797], [7.948, 8.412, 7.43], [8.141, 2.042, 5.546], [7.045, 8.94, 9.422], [7.46, 2.477, 9.26], [10.209, 3.324, 12.367], [2.02, 5.472, 12.948], [3.572, 8.687, 10.377], [8.178, 8.204, 5.81], [2.752, 8.684, 13.228], [1.36, 10.481, 8.014], [1.685, 6.778, 5.616], [3.684, 1.821, 9.456], [4.468, 9.789, 9.55], [10.116, 6.218, 12.608], [8.206, 0.493, 6.099], [6.148, 6.028, 7.546], [8.634, 3.351, 11.96], [6.993, 0.261, 7.194], [3.29, 6.82, 16.992], [0.648, 10.498, 14.099], [1.627, 2.932, 8.143], [8.802, 3.104, 6.622], [9.822, 8.975, 9.394], [5.395, 8.51, 7.127], [6.852, 3.969, 9.048], [8.23, 2.392, 10.696], [3.818, 7.105, 10.003], [9.749, 0.4, 6.613], [2.838, 5.842, 6.269], [2.468, 2.876, 9.55], [8.556, 6.367, 12.082], [8.224, 4.856, 11.56], [6.639, 9.308, 7.863], [1.596, 1.596, 5.923], [1.126, 6.468, 12.04], [2.412, 4.269, 5.984], [3.808, 8.808, 11.996], [6.24, 1.414, 9.291], [9.667, 7.594, 5.62], [8.064, 9.692, 5.104], [2.758, 5.951, 9.494], [0.899, 9.18, 8.864], [7.376, 5.182, 8.114], [8.31, 6.355, 8.843], [1.508, 2.381, 10.764], [3.071, 4.386, 9.845], [4.587, 6.655, 21.084], [4.257, 8.404, 22.895], [3.108, 10.155, 22.469], [7.066, 4.905, 22.849], [9.525, 2.988, 15.292], [9.51, 8.408, 22.892], [7.108, 10.158, 20.889], [8.314, 2.683, 17.65], [0.445, 1.405, 21.363], [1.48, 7.964, 12.547], [5.701, 4.904, 21.371], [7.532, 6.732, 13.237], [3.111, 3.154, 22.467], [1.814, 4.91, 22.845], [6.006, 6.403, 17.016], [7.114, 6.649, 20.887], [0.903, 4.983, 19.222], [6.531, 10.11, 15.681], [4.584, 3.155, 21.076], [4.583, 10.157, 21.085], [9.836, 6.658, 21.079], [1.812, 1.405, 22.835], [9.509, 4.91, 22.896], [1.821, 6.817, 18.603], [3.11, 8.738, 18.91], [8.364, 6.655, 22.472], [5.699, 1.407, 21.374], [9.507, 1.401, 22.891], [8.363, 3.156, 22.477], [5.806, 8.393, 19.246], [1.859, 3.159, 20.883], [1.855, 3.289, 18.808], [4.766, 10.071, 18.583], [7.115, 3.155, 20.891], [0.567, 8.282, 19.131], [9.835, 3.159, 21.087], [0.766, 1.483, 19.202], [5.933, 1.815, 12.951], [9.829, 10.155, 21.074], [7.068, 8.404, 22.841], [7.478, 3.111, 15.485], [1.859, 10.152, 20.882], [1.863, 6.654, 20.883], [9.961, 1.73, 16.8], [6.67, 2.987, 18.728], [4.254, 1.409, 22.895], [4.465, 5.044, 16.706], [3.111, 6.654, 22.47], [7.852, 1.074, 15.485], [1.552, 10.096, 18.619], [6.898, 6.814, 18.755], [7.565, 8.419, 15.566], [5.885, 3.498, 16.935], [8.085, 5.062, 15.456], [0.45, 4.909, 21.368], [0.99, 3.041, 17.021], [1.816, 8.407, 22.839], [5.021, 3.338, 12.023], [8.57, 7.346, 17.981], [8.362, 10.154, 22.471], [7.065, 1.409, 22.85], [6.915, 6.567, 15.098], [6.204, 4.894, 19.248], [4.256, 4.901, 22.89], [0.449, 8.408, 21.364], [5.697, 8.406, 21.371], [0.851, 1.034, 15.342], [10.184, 10.307, 17.499], [5.507, 1.482, 19.317], [3.417, 4.362, 18.27], [6.351, 0.089, 17.508], [3.246, 7.916, 14.579], [8.528, 7.54, 11.011], [5.12, 5.736, 14.724], [9.877, 8.339, 16.618], [2.269, 10.13, 13.807], [4.484, 9.268, 16.492], [0.594, 4.717, 15.134], [3.124, 0.812, 17.971], [3.268, 1.504, 15.518], [3.978, 4.46, 13.338], [5.442, 2.932, 14.549], [0.646, 6.496, 16.903]]}, "structure_after_r2SCAN": {"cell_angstrom": [10.5, 10.5, 28.0], "elements": "O Si Si O O Si Si O O Si O O O O O O Si Si O O O O O Si O O O O O Si O O Si Si Si O O O O O Si O Si O O Si O Si O O O O O O Si Si Si O Si O Si O O O O O Si Si Si O O O O O Hf O O O O O Hf O Hf O Hf O O O O Hf O O O O O Hf O Hf Hf O Hf O O Hf Hf O O O O Hf O O Hf O O Hf Hf O Hf Hf O Hf Hf O O O Hf O O O O Hf O Hf O O Hf Hf O O O O O O O O Ce O O Ac O Ac Ce O O", "tags": "10001001011011011111001100001111101001110010110010011001110010110010011122221221212122121122222112222121121211221221121211111121211221122211111111111111111", "positions_angstrom": [[1.401, 6.326, 10.378], [0.858, 0.258, 6.491], [0.683, 7.931, 6.143], [0.767, 7.976, 7.774], [7.791, 2.935, 13.154], [5.648, 7.048, 6.398], [1.409, 3.101, 6.556], [1.896, 9.242, 16.567], [6.904, 7.275, 5.346], [1.034, 2.366, 12.256], [10.293, 9.373, 14.48], [8.52, 2.298, 8.019], [5.017, 0.836, 11.522], [5.366, 0.471, 14.188], [2.857, 6.079, 7.863], [0.312, 0.958, 12.679], [3.266, 8.474, 16.131], [4.868, 0.899, 9.951], [3.178, 4.316, 15.367], [2.036, 9.027, 9.984], [10.346, 3.455, 6.298], [1.143, 9.414, 5.609], [2.193, 2.812, 13.296], [8.465, 7.983, 9.397], [4.306, 6.373, 5.742], [8.108, 4.556, 6.797], [7.948, 8.412, 7.43], [8.141, 2.042, 5.546], [7.047, 8.943, 9.412], [7.478, 2.488, 9.264], [10.279, 3.438, 12.256], [2.097, 5.58, 12.861], [3.6, 8.728, 10.337], [8.178, 8.204, 5.81], [2.776, 8.796, 13.167], [1.36, 10.481, 8.014], [1.685, 6.778, 5.616], [3.75, 1.895, 9.33], [4.489, 9.839, 9.512], [10.155, 6.293, 12.586], [8.206, 0.493, 6.099], [6.148, 6.028, 7.546], [8.696, 3.445, 11.9], [6.993, 0.261, 7.194], [3.342, 7.029, 16.929], [0.676, 10.62, 14.044], [1.627, 2.932, 8.143], [8.802, 3.104, 6.622], [9.817, 9.018, 9.348], [5.395, 8.51, 7.127], [6.852, 3.969, 9.048], [8.272, 2.432, 10.686], [3.841, 7.14, 9.968], [9.749, 0.4, 6.613], [2.838, 5.842, 6.269], [2.508, 2.907, 9.519], [8.602, 6.432, 12.03], [8.291, 4.938, 11.458], [6.639, 9.308, 7.863], [1.596, 1.596, 5.923], [1.158, 6.559, 11.996], [2.412, 4.269, 5.984], [3.85, 8.852, 11.948], [6.292, 1.4, 9.326], [9.667, 7.594, 5.62], [8.064, 9.692, 5.104], [2.765, 5.989, 9.485], [0.899, 9.18, 8.864], [7.376, 5.182, 8.114], [8.318, 6.364, 8.816], [1.58, 2.361, 10.723], [3.064, 4.425, 9.843], [4.616, 6.898, 20.964], [4.286, 8.648, 22.775], [3.138, 10.398, 22.35], [7.095, 5.148, 22.729], [9.578, 3.132, 15.202], [9.539, 8.651, 22.773], [7.138, 10.401, 20.77], [8.342, 2.855, 17.527], [0.474, 1.648, 21.243], [1.501, 8.058, 12.497], [5.731, 5.147, 21.251], [7.543, 6.799, 13.148], [3.141, 3.398, 22.347], [1.843, 5.153, 22.726], [6.024, 6.64, 16.908], [7.144, 6.892, 20.768], [0.929, 5.21, 19.107], [6.598, 10.251, 15.59], [4.614, 3.398, 20.956], [4.612, 10.401, 20.965], [9.865, 6.902, 20.96], [1.841, 1.648, 22.716], [9.538, 5.153, 22.776], [1.868, 7.035, 18.513], [3.153, 8.969, 18.824], [8.394, 6.898, 22.353], [5.729, 1.65, 21.254], [9.536, 1.644, 22.771], [8.392, 3.399, 22.358], [5.852, 8.632, 19.129], [1.888, 3.402, 20.763], [1.89, 3.521, 18.694], [4.811, 10.308, 18.483], [7.144, 3.399, 20.771], [0.611, 8.502, 19.013], [9.864, 3.402, 20.967], [0.774, 1.722, 19.076], [6.007, 1.907, 12.862], [9.858, 10.398, 20.954], [7.097, 8.648, 22.721], [7.543, 3.258, 15.401], [1.888, 10.395, 20.762], [1.893, 6.898, 20.763], [10.04, 1.926, 16.738], [6.709, 3.209, 18.607], [4.283, 1.653, 22.775], [4.51, 5.245, 16.625], [3.14, 6.897, 22.351], [7.892, 1.218, 15.358], [1.601, 10.32, 18.521], [6.915, 7.036, 18.652], [7.657, 8.568, 15.48], [5.926, 3.705, 16.814], [8.158, 5.226, 15.407], [0.479, 5.152, 21.248], [1.05, 3.257, 16.907], [1.845, 8.65, 22.72], [5.097, 3.436, 11.928], [8.607, 7.498, 17.908], [8.392, 10.398, 22.352], [7.094, 1.652, 22.73], [6.982, 6.709, 15.034], [6.226, 5.119, 19.119], [4.285, 5.144, 22.77], [0.478, 8.652, 21.245], [5.726, 8.649, 21.251], [0.877, 1.159, 15.276], [10.22, 10.501, 17.424], [5.53, 1.735, 19.202], [3.461, 4.589, 18.197], [6.374, 0.341, 17.387], [3.301, 8.063, 14.52], [8.593, 7.599, 10.963], [5.215, 5.838, 14.635], [9.929, 8.529, 16.569], [2.288, 10.252, 13.703], [4.529, 9.473, 16.401], [0.625, 4.894, 15.024], [3.16, 1.041, 17.884], [3.331, 1.617, 15.42], [4.054, 4.546, 13.275], [5.469, 3.009, 14.434], [0.696, 6.74, 16.807]]}, "run_times": ["melt and quench of 2 cells with the learned potential PET-MAD, 64 runs (155 atoms): 1,849 to 4,348 s each on 4 vCPUs (AMD EPYC, Intel Xeon).", "r²SCAN relaxation, 128 runs (155 atoms): 403 to 8,822 s each on 16 vCPUs (AMD EPYC, Intel Xeon).", "HSE06 single point, 4 runs (155 atoms): 722 to 1,228 s each on 16 vCPUs (AMD EPYC, Intel Xeon)."]}